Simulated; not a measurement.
{"formula": "NpCl2F5", "space_group": "P-1", "property": "orbital make-up of the electronic states", "method": {"name": "r²SCAN+rVV10, with Löwdin's projections of the states", "program": "our DFT code", "known_error": "In our tests on 61 crystals, our DFT code and VASP agreed within 0.05 eV on a centre and 1 point on a share nine times in ten, but another choice of orbitals often changes a share by 10 to 60% of itself, and typically moves a centre by 0.1 eV, or by 0.3 for an early metal's d and 0.7 for a metal's p."}, "notes": ["Our DFT code projects the states on free atoms' orbitals, made orthogonal by Löwdin's method, and our own script averages over energy, so counts and shares are approximate.", "A shell's centre is the mean energy of the middle 80% of its filled states, over all its element's atoms, and its marks are the means around their 10% and 90% points. Its count includes its share of the bonds, so a formally empty shell has one too.", "What a shell has below the lowest energy that is counted, as in the 2s bands of N, O and F, is left out, so its count can be short.", "Energies are from the valence-band top, and states are counted down to −12 eV. A shell may have gaps between its marks, so its centre is a mean and needn't be a level. Weight in a distant band can pull a mark far out, and the centre too.", "In reality the 5f states of Np are much changed by spin–orbit coupling and by correlation, which are left out, so their figures are only a rough guide.", "The shares of the highest filled and the lowest empty state are means over any states that are degenerate with them. Those within 0.3 eV can differ, since a flatter band nearby can outweigh that state.", "The rest of the states lies in shells that aren't named, such as most elements' outer s, or in no orbital, as between the atoms. Most metals' empty p shells aren't projected on, so their neighbours' counts and shares take in part of that weight.", "The d shell of Np is wide enough to take in part of the neighbours' states, so its weight in the filled states can be too high.", "The remaining notes are on the crystal's structure and ground state.", "A partly filled 5f shell has several states in r²SCAN, and a calculation can end in one that is up to 0.1 eV per atom above the lowest, with another gap and another ranking of the magnetic orders.", "The ground state's moments on neptunium are the spins alone, without the orbital moments that spin–orbit coupling brings. The real moments on neptunium, and their order, may be quite different, or they may vanish.", "r²SCAN puts the filled 5f levels of neptunium too high and the empty ones too low, so the real gap may be much wider than r²SCAN's, as it was by 1.5 to 2 eV in our tests of three dioxides.", "r²SCAN+rVV10 can choose the wrong magnetic order, or give one to a crystal that really has none."], "caution": "The crystal's structure or ground state is in some doubt; see the notes after the results.", "values": {"filled_shells": {"Np 6d": {"electrons_per_atom": 1.2, "centre_eV": -5.63, "lower_mark_eV": -6.4, "upper_mark_eV": -4.8}, "Np 5f": {"electrons_per_atom": 3.5, "centre_eV": -2.7, "lower_mark_eV": -5.2, "upper_mark_eV": -0.9}, "Cl 3p": {"electrons_per_atom": 4.8, "centre_eV": -2.61, "lower_mark_eV": -5.6, "upper_mark_eV": -0.4}, "F 2p": {"electrons_per_atom": 5.3, "centre_eV": -4.77, "lower_mark_eV": -6.0, "upper_mark_eV": -3.6}}, "shares_within_0.3_eV_of_the_valence_band_top_percent": {"Cl 3p": 98, "the rest": 1}, "shares_within_0.3_eV_of_the_conduction_band_bottom_percent": {"Np 5f": 90, "F 2p": 9, "the rest": 1}, "shares_of_the_highest_filled_state_percent": {"Cl 3p": 98, "the rest": 1}, "shares_of_the_lowest_empty_state_percent": {"Np 5f": 88, "F 2p": 12, "the rest": 1}}, "structure": {"cell": {"a": 4.52, "b": 4.99, "c": 7.761, "alpha": 100.09, "beta": 84.4, "gamma": 63.28}, "sites": [["Np", "1a", 0, 0, 0], ["Cl", "2i", 0.2511, 0.4114, 0.4681], ["F", "1d", 0.5, 0, 0], ["F", "2i", 0.0123, 1.0636, 0.7535], ["F", "2i", 0.2469, 0.5415, -0.112]], "relaxed_in": "r²SCAN+rVV10", "starting_structure": "a calculated one from the Alexandria database"}, "ground_state": {"method": "r²SCAN+rVV10", "program": "our DFT code", "energy_above_hull_meV_per_atom": 48, "magnetic_order": "antiferromagnetic", "kind_of_order_is_decided_in_this_method": false}, "notes_on_the_results": {"notes": ["The remaining notes are on the crystal's structure and ground state.", "The crystal's relaxation moved far from the starting structure.", "The magnetic order is undecided, since the lowest states are too close to rank with confidence."]}, "run_times": {"this_property": ["Our DFT code, r²SCAN+rVV10 single point with density of states (16 atoms, 96 k-points, 704-point k-mesh for the density of states, spin-polarised): 3.1 min on 16 vCPUs (Intel Xeon)."]}}